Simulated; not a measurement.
{"formula": "AgInF5", "space_group": "Immm", "property": "lattice thermal conductivity", "of": {"temperature_K": 300}, "method": {"name": "harmonic phonons by finite displacements in r²SCAN", "program": "Our DFT code for the forces and phonopy 4.13 for the interpolation, with our own scripts for the force constants and sums", "known_error": "In our tests of r²SCAN, 11 of 136 crystals with a measured structure had an imaginary mode, and in 7 crystals whose lowest mode was at 20i to 73i cm⁻¹, VASP's lay within 9 cm⁻¹ of it."}, "notes": ["Its magnetic state has less symmetry than its space group, as has any distortion that comes with it, which can split modes, and where it makes two kinds of one named point, the softer is listed.", "Wavevectors q are in the reciprocal axes of the conventional cell.", "The remaining notes are on the crystal's structure and ground state.", "r²SCAN can choose the wrong magnetic order, or give one to a crystal that really has none."], "caution": "The crystal's structure or ground state is in some doubt; see the notes after the results.", "structure": {"cell": {"a": 4.082, "b": 6.689, "c": 8.209}, "sites": [["Ag", "2a", 0, 0, 0], ["In", "2c", 0.5, 0.5, 0], ["F", "2d", 0.5, 0, 0.5], ["F", "4h", 0, 0.307, 0.5], ["F", "4i", 0, 0, 0.2462]], "relaxed_in": "r²SCAN", "starting_structure": "a calculated one from the Alexandria database"}, "values": {"conductivity_W_per_m_K": null}, "ground_state": {"method": "r²SCAN", "program": "our DFT code", "energy_above_hull_meV_per_atom": 74, "magnetic_order": "antiferromagnetic"}, "notes_on_the_results": {"notes": ["No conductivity was calculated, since the Boltzmann equation needs every phonon to be real.", "There are imaginary modes at 6 of the 6 wavevectors that were calculated. The lowest calculated mode is 138i cm⁻¹ at q = (0, 1/2, 1/2). It has 90% of its kinetic energy on F and 10% on In, and moves the atoms mostly along a. F moves furthest. So the crystal would distort at 0 K, unless zero-point motion prevents it. Heat can make such a structure stable, which harmonic phonons can't show.", "The remaining notes are on the crystal's structure and ground state.", "Without a U, the gap in r²SCAN of a compound with moments on an open d shell can be several times too narrow."]}, "run_times": {"this_property": ["Our DFT code, r²SCAN single point, 69 runs (spin-polarised): from 32 s (14 atoms, 252 k-points) to 4.8 min (28 atoms, 126 k-points) on 16 vCPUs (Intel Xeon), summing to 2.1 h.", "Our DFT code, PBEsol+U single point, 4 runs (14 atoms, spin-polarised): from 9 s (30 k-points, light settings) to 13 s (48 k-points) on 4 vCPUs (Intel Xeon), summing to 44 s.", "Our DFT code, PBEsol+U single point (14 atoms, 192 k-points, spin-polarised): 12 s on 16 vCPUs (Intel Xeon).", "Our DFT code, PBEsol+U search for the lowest filling of the orbitals, 2 runs (14 atoms, 15 k-points, spin-polarised, light settings): 6 to 7 s each on 4 vCPUs (Intel Xeon).", "Our DFT code, PBEsol+U relaxation (14 atoms, 48 k-points, spin-polarised, 5 steps): 9 s on 16 vCPUs (Intel Xeon).", "Our DFT code, PBEsol+U single point with band energies, 3 runs (14 atoms, 192 k-points, spin-polarised): from 16 s (bands at 15 k-points) to 23 s (bands at 101 k-points) on 16 vCPUs (Intel Xeon), summing to 59 s.", "Our DFT code, PBEsol+U DFPT permittivity and Born charges with their ground state (14 atoms, 75 k-points, further k-points of its own for the field's response, spin-polarised): 45 s on 16 vCPUs (Intel Xeon).", "phonopy, phonon spectrum and thermal properties from given force constants (7 atoms): 2 s on 4 vCPUs (AMD EPYC).", "phonopy, phonon density of states from given force constants (7 atoms): 2 s on 4 vCPUs (AMD EPYC).", "Together these used 35 vCPU-hours."]}}